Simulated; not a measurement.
{"formula": "BaCu4Al8", "space_group": "I4/mmm", "property": "Bader charges", "method": {"name": "r²SCAN, with Bader's analysis of the density", "program": "our DFT code", "known_error": "In our tests on over 100 crystals, our DFT code's and VASP's mean charges of an element differed by 0.01 e in the median, and by about 0.3 e at most, in perchlorates, where our DFT code's match a calculation with all the electrons."}, "notes": ["Sites are numbered by element in the order of the structure's list, and are given only where an element's atoms differ by 0.05 e or more.", "A Bader charge is not an oxidation state: in a salt it's usually smaller, and in an alloy it also counts how the atoms share the space.", "Our own script averages the atoms' charges, and gives any maximum of the density on a bond between two like atoms of a non-metal or metalloid to those atoms.", "Electrons between the atoms, as in an electride, count as an atom's unless the density has a maximum there."], "values": {"mean_charges_e": {"Ba": 0.89, "Cu": -1.09, "Al": 0.43}, "charges_of_unlike_sites_e": {"Al1": 0.37, "Al2": 0.49}, "mean_basin_volumes_Å3": {"Ba": 22.6, "Cu": 17.7, "Al": 14.4}}, "structure": {"cell": {"a": 8.984, "c": 5.164}, "sites": [["Ba", "2a", 0, 0, 0], ["Cu", "8f", 0.25, 0.25, 0.25], ["Al", "8i", 0.3516, 0, 0], ["Al", "8j", 0.2725, 0.5, 0]], "relaxed_in": "r²SCAN", "starting_structure": "a calculated one, made by putting other elements into a structure from the Materials Project or the Crystallography Open Database and relaxing it with the learned potential PET-OMat"}, "ground_state": {"method": "r²SCAN", "program": "our DFT code", "energy_above_hull_meV_per_atom": 61, "magnetic_order": "none"}, "run_times": {"this_property": ["Our DFT code, r²SCAN single point with Bader charges (13 atoms, 500 k-points): 37 s on 4 vCPUs (AMD EPYC)."]}}